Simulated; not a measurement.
{"formula": "SrWO4", "space_group": "I4_1/a", "property": "relaxed structure and ground state", "method": {"name": "vdW-DF3-opt2", "program": "VASP 6.6.1", "in_general": "The crystal is relaxed with density functional theory in VASP, a plane-wave PAW code, using vdW-DF3-opt2, a nonlocal van der Waals functional, with spin. DFT starts from a learned potential's guess (PET-MAD or PET-OMat) where that lies near the starting structure, and from the starting structure too where the guess goes far. A few collinear magnetic orders are tried wherever a moment survives, and the relaxation keeps the starting symmetry unless such an order lowers it. All this is at 0 K, for perfectly ordered crystals, without zero-point energy, spin–orbit coupling or a Hubbard U. VASP gives the energies, forces and stresses, and our own optimiser moves the atoms and the cell, with the stress corrected for the finite cutoff."}, "structure": {"origin_choice": 2, "cell": {"a": 5.421, "c": 11.92}, "sites": [["Sr", "4a", 0, 0.25, 0.125], ["W", "4b", 0, 0.25, 0.625], ["O", "16f", 0.1422, 0.0131, 0.7083]], "relaxed_in": "vdW-DF3-opt2", "starting_structure": "a calculated one from the Materials Project", "before_relaxation": {"space_group": "I4_1/a", "origin_choice": 2, "cell": {"a": 5.44, "c": 11.94}, "sites": [["Sr", "4a", 0, 0.25, 0.125], ["W", "4b", 0, 0.25, 0.625], ["O", "16f", 0.1422, 0.0144, 0.708]]}}, "values": {"volume_Å3_per_atom": 14.6, "density_g_per_cm3": 6.36, "formation_energy_eV_per_atom": -2.86, "band_gap_eV": 4.38, "least_direct_gap_eV": 4.38, "magnetic_order": "none"}, "notes_on_the_results": {"notes": ["Relaxed SrWO₄: space group I4_1/a, 12 atoms in the primitive cell, 14.60 Å³ per atom, 6.36 g/cm³", "Neighbours: Sr has 8 O (4 at 2.57 and 4 at 2.60 Å) [SrO₈ triangular dodecahedron]. W has 4 O at 1.80 Å [WO₄ tetrahedron]. O has 1 W at 1.80 Å and 2 Sr at 2.57 and 2.60 Å. The shortest Sr–W distance is 3.83 Å.", "Formation energy: −2.860 eV per atom, from fcc Sr (space group Fm-3m), bcc W (space group Im-3m) and O₂ molecules.", "Magnetism: no moments survive from a start with parallel spins.", "Band gap (vdW-DF3-opt2): 4.38 eV, direct, at Γ."]}, "run_times": {"this_calculation": ["VASP, vdW-DF3-opt2 single point, 2 runs (12 atoms): 76 s (128 k-points) and 3.5 min (32 k-points, spin-polarised, light settings) on 16 vCPUs (AMD EPYC).", "The learned potential PET-OMat, finite-difference Hessian to precondition DFT's relaxation (12 atoms): 8 s on 4 vCPUs (AMD EPYC).", "VASP, vdW-DF3-opt2 relaxation (12 atoms, 32 k-points, 3 steps): 1.8 min on 16 vCPUs (AMD EPYC).", "VASP, vdW-DF3-opt2 single point with band energies (12 atoms, 75 k-points, bands at 52 k-points): 3.6 min on 16 vCPUs (AMD EPYC).", "Together these used 2.7 vCPU-hours."]}}